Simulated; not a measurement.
{"formula": "LaAuGe", "space_group": "P6_3mc", "property": "surface energy and work function", "of": {"face": "(1 0 -1 2)", "terminations": ["half a plane of Au, with Ge at 0.18 Å and 2 La at 0.53 Å beneath it as cut", "half a plane of Au, with Ge at 1.71 Å beneath it as cut"]}, "method": {"name": "r²SCAN on a slab", "program": "dft", "known_error": "In our r²SCAN tests, work functions were 0.2 eV too low on average and up to 0.7 (37 faces of 16 crystals), and five elements' mean surface energies within 21% of measurement; compounds' are untested."}, "notes": ["The surface stress is rough: in our test on one face of a metal, it went from 0.8 to 1.9 N/m with the mesh and the thickness.", "The cut leaves half of one plane on each side, and a face that ends in a whole plane can have very different values.", "The cut breaks 13.8 La–Au (3.25 to 3.37 Å), 11.8 La–Ge (3.21 to 3.42 Å) and 4.9 Au–Ge (2.60 Å) bonds per nm², for the two new faces together.", "The slab's two sides differ, so its energy and stress are their means, and any pair of numbers is in the order of the terminations.", "The slab is bare and stoichiometric. A learned potential (PET-OMat) chose its cut and starting positions, from which r²SCAN relaxed it, with its middle held. A reconstruction may have been missed, and no other thickness was tried.", "The values leave out spin–orbit coupling."], "caution": "Some of these results are doubtful; see the notes after them.", "structure": {"cell": {"a": 4.484, "c": 8.246}, "sites": [["La", "2a", 0, 0, 0], ["Au", "2b", "1/3", "2/3", 0.2392], ["Ge", "2b", "1/3", "2/3", 0.7705]], "relaxed_in": "r²SCAN", "starting_structure": "a measured one from the Crystallography Open Database", "slab": {"atoms": 60, "thickness_A": 14.1, "surface_cell": {"a": 8.97, "b": 11.33, "gamma": 90.0}}}, "values": {"mean_surface_energy_J_per_m2": 1.06, "work_function_eV": [3.19, 3.75], "mean_tensile_surface_stress_averaged_over_directions_N_per_m": 0.6, "outer_atoms_move_out_from_slab_middle_A": [{"Au": -0.33}, {"Au": -0.88}]}, "ground_state": {"method": "r²SCAN", "program": "dft", "energy_above_hull_meV_per_atom": 0, "magnetic_order": "none"}, "notes_on_the_results": {"notes": ["Relaxing forms new Au–Ge bonds of 2.59 Å in place of severed ones.", "It moves Au atoms by up to 1.1 Å, so the values are of a face that has rearranged, and may no longer end as it was cut.", "Another cut of this face gives 0.99 J/m², as the mean of its two sides."]}, "run_times": {"this_property": ["The learned potential PET-OMat, first guess at the structure, which DFT may not use (6 atoms): 7 s on 4 vCPUs (Intel Xeon).", "The learned potential PET-OMat, screening and relaxations of candidate slabs, 3 runs (at most 112 atoms): from 24 s (1 face) to 4.3 min (13 faces) on 16 vCPUs (AMD EPYC), summing to 5.7 min.", "r²SCAN relaxation in a fixed cell (30 atoms, 36 k-points, cell with vacuum, 8 steps): 7 s on one H100 GPU.", "r²SCAN relaxation in a fixed cell, 5 runs (cell with vacuum): from 22 s (12 atoms, 81 k-points, 4 steps) to 9.6 min (60 atoms, 20 k-points, 10 steps) on 16 vCPUs, summing to 14 min.", "r²SCAN single point, 5 runs: from 39 s (6 atoms, 1,352 k-points) to 7.8 min (30 atoms, 65 k-points, cell with vacuum) on 4 vCPUs (Intel Xeon), summing to 15 min.", "r²SCAN single point, 5 runs: from 54 s (12 atoms, 728 k-points) to 2.9 min (60 atoms, 35 k-points, cell with vacuum) on 16 vCPUs, summing to 7.8 min.", "r²SCAN single point (12 atoms, 805 k-points): 6 s on one H100 GPU.", "Together these used 8.5 vCPU-hours and 14 s of an H100.", "These runs were for 6 cuts of its faces together."]}}